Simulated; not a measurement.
{"formula": "Ba2CrNbS6", "space_group": "C2/m", "property": "altermagnetism and spin splitting", "method": {"name": "r²SCAN", "program": "dft", "known_error": "Its classing of a given order agreed with a second analysis for all 137 antiferromagnets in our tests, so it is as sure as the calculated order and structure."}, "notes": ["These values belong to the calculated collinear order, which may well not be the real one, and another order would have others.", "The remaining notes are on the crystal's structure and ground state.", "r²SCAN can choose the wrong magnetic order, or give one to a crystal that really has none."], "caution": "The crystal's structure or ground state is in some doubt; see the notes after the results.", "values": {"is_altermagnet": false, "largest_spin_moment_within_a_sphere_μB": 2.61}, "structure": {"cell": {"a": 11.84, "b": 6.819, "c": 12.382, "beta": 112.58}, "sites": [["Ba", "4i", 0.1276, 0, 0.3667], ["Ba", "4i", 0.2868, 0, 0.8772], ["Cr", "4i", 0.4266, 0, 0.2432], ["Nb", "2a", 0, 0, 0], ["Nb", "2d", 0, 0.5, 0.5], ["S", "4i", 0.222, 0, 0.1001], ["S", "4i", 0.3671, 0, 0.6106], ["S", "8j", 0.0147, 0.2516, 0.8652], ["S", "8j", 0.1226, 0.257, 0.6425]], "relaxed_in": "r²SCAN", "starting_structure": "a calculated one from the Alexandria database"}, "ground_state": {"method": "r²SCAN", "program": "dft", "energy_above_hull_meV_per_atom": 24, "magnetic_order": "antiferromagnetic"}, "notes_on_the_results": {"notes": ["In the calculated order, spins are opposed in all of the Cr–Cr pairs at 5.91 Å and in all at 6.79 Å. The real crystal's pattern can be another.", "It isn't an altermagnet, since a translation takes one spin's atoms to the other's, which makes the two spins' bands the same at every k-point. None of the orders that were searched is one.", "The remaining notes are on the crystal's structure and ground state.", "The crystal's relaxation began in space group R-3m with 20 atoms in the primitive cell, and didn't keep that symmetry.", "Without a U, the gap in r²SCAN of a compound with moments on an open d shell can be several times too narrow."]}}